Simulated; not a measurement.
{"series": "dissociative adsorption, as the face changes (reaction: H₂O(g) → OH* + H*; crystal: 4H-SiC; cover of the other sites: H; site: an atom of a step's edge and a top atom bonded to it)", "what_changes": "the face", "about": "These values are gathered from the members' own records, and the series may have further members that aren't given here. A pair of members is compared in the methods that have both. The methods disagree on it if two put it in opposite orders, each by more than any stated margin, and it's otherwise too close to tell if one is within that margin. Signs are counted likewise. A percentage is null where the mean size is within the margin. Agreement between methods doesn't show that they're right.", "quantities": [{"quantity": "the barrier from the lowest earlier minimum on the surface to the saddle, in eV", "methods_and_checks": ["Plane-wave PAW DFT on slabs in the DFT code, with no zero-point terms. A learned potential proposed the structures, r²SCAN+rVV10 converged them, and any other method is a single point on those. This sort of step missed our check against measurements. Against 3 measured activation energies of hydrides' and HCl's sticking on Si(001) and Ge(001), with zero-point terms added and the lowest of our mechanisms for each, r²SCAN+rVV10 was off by 0.33 eV on average (98% of their mean size), and too low in each. On the same structures the error was 0.26 eV (77%) in HSE06-D3(BJ), 0.21 eV (62%) in rev-vdW-DF2, 0.19 eV (57%) in RPBE. An apparent activation energy of sticking is only a rough measure of the saddle's energy from the gas. RPBE has no dispersion term, so can put a state that dispersion binds, as it does a large adsorbed molecule, far too high. The methods' agreement is therefore also counted without it."], "members": [{"member": "(000-1) with bilayer steps, at an atom of a step's edge and a top atom bonded to it (bare Si and bare C)", "r²SCAN+rVV10": 0.14, "HSE06-D3(BJ)": 0.15, "rev-vdW-DF2": 0.1, "RPBE": 0.06, "ωB97M-V": 0.2}, {"member": "(0001) with bilayer steps, at an atom of a step's edge and a top atom bonded to it (bare C and bare Si)", "r²SCAN+rVV10": 0.29, "HSE06-D3(BJ)": 0.3, "rev-vdW-DF2": 0.26, "RPBE": 0.26, "ωB97M-V": 0.37}], "agreement": {"margin": 0.03, "all methods but RPBE": {"on_each_member's_sign": {"agree": 2, "disagree": 0}, "on_each_pair's_order": {"agree": 1, "disagree": 0}}, "all methods": {"on_each_member's_sign": {"agree": 2, "disagree": 0}, "on_each_pair's_order": {"agree": 1, "disagree": 0}}, "HSE06-D3(BJ) against r²SCAN+rVV10": {"on_each_member's_sign": {"agree": 2, "disagree": 0}, "on_each_pair's_order": {"agree": 1, "disagree": 0}, "mean_difference": 0.01, "mean_absolute_difference_as_percent_of_the_mean_size": 4.7, "mean_absolute_difference_in_changes_between_members_as_percent_of_their_mean_size": 0.0}, "rev-vdW-DF2 against r²SCAN+rVV10": {"on_each_member's_sign": {"agree": 2, "disagree": 0}, "on_each_pair's_order": {"agree": 1, "disagree": 0}, "mean_difference": -0.035, "mean_absolute_difference_as_percent_of_the_mean_size": 16.3, "mean_absolute_difference_in_changes_between_members_as_percent_of_their_mean_size": 6.7}, "ωB97M-V against r²SCAN+rVV10": {"on_each_member's_sign": {"agree": 2, "disagree": 0}, "on_each_pair's_order": {"agree": 1, "disagree": 0}, "mean_difference": 0.07, "mean_absolute_difference_as_percent_of_the_mean_size": 32.6, "mean_absolute_difference_in_changes_between_members_as_percent_of_their_mean_size": 13.3}, "RPBE against r²SCAN+rVV10": {"on_each_member's_sign": {"agree": 2, "disagree": 0}, "on_each_pair's_order": {"agree": 1, "disagree": 0}, "mean_difference": -0.055, "mean_absolute_difference_as_percent_of_the_mean_size": 25.6, "mean_absolute_difference_in_changes_between_members_as_percent_of_their_mean_size": 33.3}}}, {"quantity": "the largest rise on the whole way from the reactants to the products, any desorption included, in eV", "methods_and_checks": ["Plane-wave PAW DFT on slabs in the DFT code, with no zero-point terms. A learned potential proposed the structures, r²SCAN+rVV10 converged them, and any other method is a single point on those. This sort of step missed our check against measurements. Against 3 measured activation energies of hydrides' and HCl's sticking on Si(001) and Ge(001), with zero-point terms added and the lowest of our mechanisms for each, r²SCAN+rVV10 was off by 0.33 eV on average (98% of their mean size), and too low in each. On the same structures the error was 0.26 eV (77%) in HSE06-D3(BJ), 0.21 eV (62%) in rev-vdW-DF2, 0.19 eV (57%) in RPBE. An apparent activation energy of sticking is only a rough measure of the saddle's energy from the gas. RPBE has no dispersion term, so can put a state that dispersion binds, as it does a large adsorbed molecule, far too high. The methods' agreement is therefore also counted without it."], "members": [{"member": "(000-1) with bilayer steps, at an atom of a step's edge and a top atom bonded to it (bare Si and bare C)", "r²SCAN+rVV10": 0.14, "HSE06-D3(BJ)": 0.15, "rev-vdW-DF2": 0.1, "RPBE": 0.06, "ωB97M-V": 0.2}, {"member": "(0001) with bilayer steps, at an atom of a step's edge and a top atom bonded to it (bare C and bare Si)", "r²SCAN+rVV10": 0.29, "HSE06-D3(BJ)": 0.3, "rev-vdW-DF2": 0.26, "RPBE": 0.26, "ωB97M-V": 0.37}], "agreement": {"margin": 0.03, "all methods but RPBE": {"on_each_member's_sign": {"agree": 2, "disagree": 0}, "on_each_pair's_order": {"agree": 1, "disagree": 0}}, "all methods": {"on_each_member's_sign": {"agree": 2, "disagree": 0}, "on_each_pair's_order": {"agree": 1, "disagree": 0}}, "HSE06-D3(BJ) against r²SCAN+rVV10": {"on_each_member's_sign": {"agree": 2, "disagree": 0}, "on_each_pair's_order": {"agree": 1, "disagree": 0}, "mean_difference": 0.01, "mean_absolute_difference_as_percent_of_the_mean_size": 4.7, "mean_absolute_difference_in_changes_between_members_as_percent_of_their_mean_size": 0.0}, "rev-vdW-DF2 against r²SCAN+rVV10": {"on_each_member's_sign": {"agree": 2, "disagree": 0}, "on_each_pair's_order": {"agree": 1, "disagree": 0}, "mean_difference": -0.035, "mean_absolute_difference_as_percent_of_the_mean_size": 16.3, "mean_absolute_difference_in_changes_between_members_as_percent_of_their_mean_size": 6.7}, "ωB97M-V against r²SCAN+rVV10": {"on_each_member's_sign": {"agree": 2, "disagree": 0}, "on_each_pair's_order": {"agree": 1, "disagree": 0}, "mean_difference": 0.07, "mean_absolute_difference_as_percent_of_the_mean_size": 32.6, "mean_absolute_difference_in_changes_between_members_as_percent_of_their_mean_size": 13.3}, "RPBE against r²SCAN+rVV10": {"on_each_member's_sign": {"agree": 2, "disagree": 0}, "on_each_pair's_order": {"agree": 1, "disagree": 0}, "mean_difference": -0.055, "mean_absolute_difference_as_percent_of_the_mean_size": 25.6, "mean_absolute_difference_in_changes_between_members_as_percent_of_their_mean_size": 33.3}}}, {"quantity": "the saddle's energy from the gas, in eV", "methods_and_checks": ["Plane-wave PAW DFT on slabs in the DFT code, with no zero-point terms. A learned potential proposed the structures, r²SCAN+rVV10 converged them, and any other method is a single point on those. This sort of step missed our check against measurements. Against 3 measured activation energies of hydrides' and HCl's sticking on Si(001) and Ge(001), with zero-point terms added and the lowest of our mechanisms for each, r²SCAN+rVV10 was off by 0.33 eV on average (98% of their mean size), and too low in each. On the same structures the error was 0.26 eV (77%) in HSE06-D3(BJ), 0.21 eV (62%) in rev-vdW-DF2, 0.19 eV (57%) in RPBE. An apparent activation energy of sticking is only a rough measure of the saddle's energy from the gas. RPBE has no dispersion term, so can put a state that dispersion binds, as it does a large adsorbed molecule, far too high. The methods' agreement is therefore also counted without it."], "members": [{"member": "(000-1) with bilayer steps, at an atom of a step's edge and a top atom bonded to it (bare Si and bare C)", "r²SCAN+rVV10": -0.86, "HSE06-D3(BJ)": -0.83, "rev-vdW-DF2": -0.72, "RPBE": -0.25, "ωB97M-V": -0.83}, {"member": "(0001) with bilayer steps, at an atom of a step's edge and a top atom bonded to it (bare C and bare Si)", "r²SCAN+rVV10": -1.02, "HSE06-D3(BJ)": -0.99, "rev-vdW-DF2": -0.87, "RPBE": -0.42, "ωB97M-V": -0.96}], "agreement": {"margin": 0.03, "all methods but RPBE": {"on_each_member's_sign": {"agree": 2, "disagree": 0}, "on_each_pair's_order": {"agree": 1, "disagree": 0}}, "all methods": {"on_each_member's_sign": {"agree": 2, "disagree": 0}, "on_each_pair's_order": {"agree": 1, "disagree": 0}}, "HSE06-D3(BJ) against r²SCAN+rVV10": {"on_each_member's_sign": {"agree": 2, "disagree": 0}, "on_each_pair's_order": {"agree": 1, "disagree": 0}, "mean_difference": 0.03, "mean_absolute_difference_as_percent_of_the_mean_size": 3.2, "mean_absolute_difference_in_changes_between_members_as_percent_of_their_mean_size": 0.0}, "rev-vdW-DF2 against r²SCAN+rVV10": {"on_each_member's_sign": {"agree": 2, "disagree": 0}, "on_each_pair's_order": {"agree": 1, "disagree": 0}, "mean_difference": 0.145, "mean_absolute_difference_as_percent_of_the_mean_size": 15.4, "mean_absolute_difference_in_changes_between_members_as_percent_of_their_mean_size": 6.3}, "ωB97M-V against r²SCAN+rVV10": {"on_each_member's_sign": {"agree": 2, "disagree": 0}, "on_each_pair's_order": {"agree": 1, "disagree": 0}, "mean_difference": 0.045, "mean_absolute_difference_as_percent_of_the_mean_size": 4.8, "mean_absolute_difference_in_changes_between_members_as_percent_of_their_mean_size": 18.8}, "RPBE against r²SCAN+rVV10": {"on_each_member's_sign": {"agree": 2, "disagree": 0}, "on_each_pair's_order": {"agree": 1, "disagree": 0}, "mean_difference": 0.605, "mean_absolute_difference_as_percent_of_the_mean_size": 64.4, "mean_absolute_difference_in_changes_between_members_as_percent_of_their_mean_size": 6.2}}}, {"quantity": "the adsorption energy, in eV", "methods_and_checks": ["Plane-wave PAW DFT on slabs in the DFT code, with no zero-point terms. A learned potential proposed the structures, r²SCAN+rVV10 converged them, and any other method is a single point on those. This sort of step missed our check against measurements. Against 3 measured activation energies of hydrides' and HCl's sticking on Si(001) and Ge(001), with zero-point terms added and the lowest of our mechanisms for each, r²SCAN+rVV10 was off by 0.33 eV on average (98% of their mean size), and too low in each. On the same structures the error was 0.26 eV (77%) in HSE06-D3(BJ), 0.21 eV (62%) in rev-vdW-DF2, 0.19 eV (57%) in RPBE. An apparent activation energy of sticking is only a rough measure of the saddle's energy from the gas. RPBE has no dispersion term, so can put a state that dispersion binds, as it does a large adsorbed molecule, far too high. The methods' agreement is therefore also counted without it."], "members": [{"member": "(000-1) with bilayer steps, at an atom of a step's edge and a top atom bonded to it (bare Si and bare C)", "r²SCAN+rVV10": -1.0, "HSE06-D3(BJ)": -0.98, "rev-vdW-DF2": -0.83, "RPBE": -0.31, "ωB97M-V": -1.03}, {"member": "(0001) with bilayer steps, at an atom of a step's edge and a top atom bonded to it (bare C and bare Si)", "r²SCAN+rVV10": -1.31, "HSE06-D3(BJ)": -1.29, "rev-vdW-DF2": -1.12, "RPBE": -0.68, "ωB97M-V": -1.33}], "agreement": {"margin": 0.03, "all methods but RPBE": {"on_each_member's_sign": {"agree": 2, "disagree": 0}, "on_each_pair's_order": {"agree": 1, "disagree": 0}}, "all methods": {"on_each_member's_sign": {"agree": 2, "disagree": 0}, "on_each_pair's_order": {"agree": 1, "disagree": 0}}, "HSE06-D3(BJ) against r²SCAN+rVV10": {"on_each_member's_sign": {"agree": 2, "disagree": 0}, "on_each_pair's_order": {"agree": 1, "disagree": 0}, "mean_difference": 0.02, "mean_absolute_difference_as_percent_of_the_mean_size": 1.7, "mean_absolute_difference_in_changes_between_members_as_percent_of_their_mean_size": 0.0}, "rev-vdW-DF2 against r²SCAN+rVV10": {"on_each_member's_sign": {"agree": 2, "disagree": 0}, "on_each_pair's_order": {"agree": 1, "disagree": 0}, "mean_difference": 0.18, "mean_absolute_difference_as_percent_of_the_mean_size": 15.6, "mean_absolute_difference_in_changes_between_members_as_percent_of_their_mean_size": 6.5}, "ωB97M-V against r²SCAN+rVV10": {"on_each_member's_sign": {"agree": 2, "disagree": 0}, "on_each_pair's_order": {"agree": 1, "disagree": 0}, "mean_difference": -0.025, "mean_absolute_difference_as_percent_of_the_mean_size": 2.2, "mean_absolute_difference_in_changes_between_members_as_percent_of_their_mean_size": 3.2}, "RPBE against r²SCAN+rVV10": {"on_each_member's_sign": {"agree": 2, "disagree": 0}, "on_each_pair's_order": {"agree": 1, "disagree": 0}, "mean_difference": 0.66, "mean_absolute_difference_as_percent_of_the_mean_size": 57.1, "mean_absolute_difference_in_changes_between_members_as_percent_of_their_mean_size": 19.4}}}, {"quantity": "the reaction energy, in eV", "methods_and_checks": ["Plane-wave PAW DFT on slabs in the DFT code, with no zero-point terms. A learned potential proposed the structures, r²SCAN+rVV10 converged them, and any other method is a single point on those. This sort of step missed our check against measurements. Against 3 measured activation energies of hydrides' and HCl's sticking on Si(001) and Ge(001), with zero-point terms added and the lowest of our mechanisms for each, r²SCAN+rVV10 was off by 0.33 eV on average (98% of their mean size), and too low in each. On the same structures the error was 0.26 eV (77%) in HSE06-D3(BJ), 0.21 eV (62%) in rev-vdW-DF2, 0.19 eV (57%) in RPBE. An apparent activation energy of sticking is only a rough measure of the saddle's energy from the gas. RPBE has no dispersion term, so can put a state that dispersion binds, as it does a large adsorbed molecule, far too high. The methods' agreement is therefore also counted without it."], "members": [{"member": "(000-1) with bilayer steps, at an atom of a step's edge and a top atom bonded to it (bare Si and bare C)", "r²SCAN+rVV10": -3.88, "HSE06-D3(BJ)": -3.83, "rev-vdW-DF2": -3.62, "RPBE": -3.1, "ωB97M-V": -3.95}, {"member": "(0001) with bilayer steps, at an atom of a step's edge and a top atom bonded to it (bare C and bare Si)", "r²SCAN+rVV10": -4.03, "HSE06-D3(BJ)": -3.96, "rev-vdW-DF2": -3.75, "RPBE": -3.31, "ωB97M-V": -4.07}], "agreement": {"margin": 0.03, "all methods but RPBE": {"on_each_member's_sign": {"agree": 2, "disagree": 0}, "on_each_pair's_order": {"agree": 1, "disagree": 0}}, "all methods": {"on_each_member's_sign": {"agree": 2, "disagree": 0}, "on_each_pair's_order": {"agree": 1, "disagree": 0}}, "HSE06-D3(BJ) against r²SCAN+rVV10": {"on_each_member's_sign": {"agree": 2, "disagree": 0}, "on_each_pair's_order": {"agree": 1, "disagree": 0}, "mean_difference": 0.06, "mean_absolute_difference_as_percent_of_the_mean_size": 1.5, "mean_absolute_difference_in_changes_between_members_as_percent_of_their_mean_size": 13.3}, "rev-vdW-DF2 against r²SCAN+rVV10": {"on_each_member's_sign": {"agree": 2, "disagree": 0}, "on_each_pair's_order": {"agree": 1, "disagree": 0}, "mean_difference": 0.27, "mean_absolute_difference_as_percent_of_the_mean_size": 6.8, "mean_absolute_difference_in_changes_between_members_as_percent_of_their_mean_size": 13.3}, "ωB97M-V against r²SCAN+rVV10": {"on_each_member's_sign": {"agree": 2, "disagree": 0}, "on_each_pair's_order": {"agree": 1, "disagree": 0}, "mean_difference": -0.055, "mean_absolute_difference_as_percent_of_the_mean_size": 1.4, "mean_absolute_difference_in_changes_between_members_as_percent_of_their_mean_size": 20.0}, "RPBE against r²SCAN+rVV10": {"on_each_member's_sign": {"agree": 2, "disagree": 0}, "on_each_pair's_order": {"agree": 1, "disagree": 0}, "mean_difference": 0.75, "mean_absolute_difference_as_percent_of_the_mean_size": 19.0, "mean_absolute_difference_in_changes_between_members_as_percent_of_their_mean_size": 40.0}}}]}